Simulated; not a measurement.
{"formula": "MgTe2O5", "space_group": "Pbcn", "property": "point defect", "of": {"defect": "interstitial Mg"}, "method": {"name": "DD-RSH-CAM supercell at one k-point, with the atoms held where r²SCAN left them after a search in PBEsol, and corrected for its size", "program": "VASP 6.6.1, with our DFT code for the band gap and the permittivities, and pydefect 0.10.1 for the correction"}, "notes": ["Charges from +2 to 0 were calculated, in a supercell of 128 atoms whose images lie 12.9 Å apart. There, at one mean-value k-point, away from Γ, VASP relaxed seven defect structures with PBEsol, and then, with r²SCAN, the best at each charge that the defect held. A relaxation stops, often at its first step in the second functional, once it is predicted to gain under 4 meV more in the first or 8 meV in the second, and that gain is counted. One that runs out of steps may have up to 50 meV left. The size correction (after Kumagai and Oba) uses a static permittivity of 8 to 21 by axis.", "Only its likeliest places were calculated, so a lower one may have been missed. Only the nearest neighbours are listed, so longer bonds may be left out.", "In our tests on nine oxides of Zn, Cd or main-group metals, DD-RSH-CAM's gap was always wider than the measured one, by 0.7 eV on average. So this gap may be too wide, and levels may lie nearer one edge or both than is given.", "The remaining notes are on the crystal's structure and ground state.", "The gap in r²SCAN is typically 20 to 30% too narrow, by our tests."], "caution": "Some of these results are doubtful; see the notes after them.", "values": {"host_band_gap_eV": 4.25, "stable_charges": [2, 0], "further_charges_may_be_stable": true, "transition_levels": [{"charges": "+2/0", "above_valence_band_eV": 2.59, "below_conduction_band_eV": 1.66}]}, "structure": {"cell": {"a": 7.291, "b": 10.697, "c": 5.988}, "sites": [["Mg", "4c", 0, 0.0574, 0.25], ["Te", "8d", 0.1347, 0.3455, 0.009], ["O", "4c", 0, 0.4372, 0.25], ["O", "8d", 0.1485, 0.066, 0.5504], ["O", "8d", 0.1897, 0.2051, 0.1832]], "relaxed_in": "r²SCAN", "starting_structure": "a measured one from the Crystallography Open Database"}, "ground_state": {"method": "r²SCAN", "program": "our DFT code", "energy_above_hull_meV_per_atom": 10, "magnetic_order": "none"}, "notes_on_the_results": {"notes": ["VASP then ran DD-RSH-CAM on three of the defect's structures and on the perfect cell, with the atoms held. Those are the states that were stable in r²SCAN or might become so, and the hybrid hasn't tested any other charge. The valence-band top is the perfect cell's highest level, moved by r²SCAN's step from its k-point to the true top, and the gap of 4.3 eV is DD-RSH-CAM's by our DFT code. These values leave out spin–orbit coupling, which narrows the ground state's gap by 0.05 eV. DD-RSH-CAM's share of exact exchange falls from 100% at short range to 24% at long range, which is the inverse of the crystal's electronic permittivity, and is half way between at 0.4 Å.", "As the Fermi level rises through the gap, the defect's charge goes from +2 to 0. (+2/0) lies 2.59 eV above the valence-band top and 1.66 eV below the conduction-band bottom. It takes more than one electron at once (negative U), and there the charge +1 lies 0.39 eV higher. No negative state was found to be stable in the gap.", "Counting from the valence-band top, the study from r²SCAN's energies, in HSE06's gap of 3.4 eV, has (+2/0) at 1.94 eV. That puts (+2/0) 1.42 eV below HSE06's conduction-band bottom.", "At a charge of +2, it has 5 O at 1.93 to 2.26 Å. At a charge of 0, it has 5 O at 1.99 to 2.08 Å, and 2 O atoms have moved 0.7 to 0.8 Å off their sites.", "At a charge of 0, DD-RSH-CAM leaves a force of 1.3 eV/Å, net of any in the perfect cell, on an atom, so that state might gain up to some tenths of an eV by relaxing.", "No run was made at a negative charge, since the search stops where PBEsol shows no level of the defect's own for more electrons, so such a state isn't ruled out."], "on_the_method": {"known_error": "This sort of defect wasn't checked systematically, but donors' levels deeper than 0.1 eV were 0.4 eV from measured ones on average, and anion vacancies' 0.2 eV."}}, "run_times": {"this_property": ["Our DFT code, r²SCAN DFPT permittivity and Born charges with their ground state (32 atoms, 36 k-points, further k-points of its own for the field's response): 56 s on 16 vCPUs (Intel Xeon).", "Our DFT code, RPA@r²SCAN dielectric matrix at one q-point with its ground state (32 atoms, 2 k-points, 1,948 empty bands, 150 eV screening cutoff): 2.1 min on 16 vCPUs (AMD EPYC).", "Our DFT code, DD-RSH-CAM single point (32 atoms, 24 k-points): 3.3 min on 16 vCPUs (AMD EPYC).", "Our DFT code, DD-RSH-CAM's screened stand-in single point with band energies (32 atoms, 24 k-points, bands at 1 k-point): 3.8 min on 16 vCPUs (AMD EPYC).", "Our DFT code, r²SCAN single point (32 atoms, 24 k-points): 17 s on 4 vCPUs (AMD EPYC).", "Our DFT code, HSE06 single point with band energies (32 atoms, 24 k-points, bands at 1 k-point): 3.0 min on 16 vCPUs (AMD EPYC).", "Our DFT code, r²SCAN single point with band energies (32 atoms, 54 k-points, bands at 4 k-points): 11 s on 16 vCPUs (AMD EPYC).", "Our DFT code, r²SCAN DFPT Γ-point phonons, permittivity and Born charges with their ground state (32 atoms, 36 k-points, further k-points of its own for the field's response): 3.0 min on 16 vCPUs (Intel Xeon).", "pydefect, finite-size charge corrections, 9 runs: 2 to 3 s each on 4 vCPUs, summing to 24 s.", "Its runs, timed or not, include those on the perfect crystal, and the semilocal search for the defect's structures."]}}